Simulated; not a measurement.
{"formula": "Rb2TeBr6", "space_group": "Fm-3m", "property": "relaxed structure and ground state", "method": {"name": "AM05", "program": "VASP 6.6.1", "in_general": "The crystal is relaxed with density functional theory in VASP, a plane-wave PAW code, using AM05, a GGA functional, with spin. DFT starts from a learned potential's guess (PET-MAD or PET-OMat) where that lies near the starting structure, and from the starting structure too where the guess goes far. A few collinear magnetic orders are tried wherever a moment survives, and the relaxation keeps the starting symmetry unless such an order lowers it. All this is at 0 K, for perfectly ordered crystals, without zero-point energy, spin–orbit coupling, a Hubbard U or long-range dispersion forces. VASP gives the energies, forces and stresses, and our own optimiser moves the atoms and the cell, with the stress corrected for the finite cutoff."}, "structure": {"cell": {"a": 11.02}, "sites": [["Rb", "8c", 0.25, 0.25, 0.25], ["Te", "4a", 0, 0, 0], ["Br", "24e", 0.2456, 0, 0]], "relaxed_in": "AM05", "starting_structure": "a calculated one from the Materials Project", "before_relaxation": {"space_group": "Fm-3m", "cell": {"a": 11.128}, "sites": [["Rb", "8c", 0.25, 0.25, 0.25], ["Te", "4a", 0, 0, 0], ["Br", "24e", 0.2457, 0, 0]]}}, "values": {"volume_Å3_per_atom": 37.17, "density_g_per_cm3": 3.86, "formation_energy_eV_per_atom": -1.037, "band_gap_eV": 2.07, "least_direct_gap_eV": 2.3, "magnetic_order": "none"}, "notes_on_the_results": {"notes": ["Relaxed Rb₂TeBr₆: space group Fm-3m, 9 atoms in the primitive cell, 37.17 Å³ per atom, 3.86 g/cm³", "Neighbours: Rb has 12 Br at 3.90 Å [RbBr₁₂ cuboctahedron]. Te has 6 Br at 2.71 Å [TeBr₆ octahedron]. Br has 1 Te at 2.71 Å and 4 Rb at 3.90 Å.", "Formation energy: −1.037 eV per atom, from bcc Rb (space group Im-3m), trigonal Te (space group P3_121) and solid Br₂ (space group Cmce).", "Magnetism: no moments survive from a start with parallel spins.", "Band gap (AM05): 2.07 eV, indirect, from W to L. The least direct gap is 2.30 eV, at L."]}, "run_times": {"this_calculation": ["The learned potential PET-MAD, first guess at the structure, which DFT may not use (9 atoms): 13 s on 4 vCPUs (AMD EPYC).", "VASP, AM05 single point (9 atoms, 16 k-points, spin-polarised, light settings): 60 s on 16 vCPUs (AMD EPYC).", "The learned potential PET-OMat, finite-difference Hessian to precondition DFT's relaxation, 2 runs (9 atoms): 8 to 10 s each on 4 vCPUs (AMD EPYC).", "VASP, AM05 relaxation, 2 runs (9 atoms): 84 s (4×4×4 k-mesh, 3 steps) and 2.0 min (16 k-points, 4 steps) on 16 vCPUs (AMD EPYC).", "VASP, AM05 single point with band energies (9 atoms, 3×3×3 k-mesh, bands at 33 k-points): 53 s on 16 vCPUs (AMD EPYC).", "Together these used 86 vCPU-minutes."]}}